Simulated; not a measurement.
{"formula": "NiAmAtO6", "space_group": "P312", "property": "Bader charges", "method": {"name": "r²SCAN+U (U = 2.4 eV on Ni), with Bader's analysis of the density", "program": "our DFT code", "known_error": "In our tests on over 100 crystals, our DFT code's and VASP's mean charges of an element differed by 0.01 e in the median, and by about 0.3 e at most, in perchlorates, where our DFT code's match a calculation with all the electrons."}, "notes": ["A Bader charge is not an oxidation state: in a salt it's usually smaller, and in an alloy it also counts how the atoms share the space.", "Our own script averages the atoms' charges, and gives any maximum of the density on a bond between two like atoms of a non-metal or metalloid to those atoms.", "Electrons between the atoms, as in an electride, count as an atom's unless the density has a maximum there.", "The values leave out spin–orbit coupling.", "The remaining notes are on the crystal's structure and ground state.", "Nearly all the compounds of Am and At from which the hull is built are copies of like elements' compounds, so a missing competing phase is likelier than usual.", "Spin–orbit coupling, left out unless a result names it, is strong in At. In our r²SCAN tests it raised four astatides' formation energies by 0.2 eV per At atom, lowered KAtF₄'s by as much, and narrowed the astatides' gaps by up to 0.9 eV.", "A partly filled 5f shell has several states in r²SCAN, and a calculation can end in one that is up to 0.1 eV per atom above the lowest, with another gap and another ranking of the magnetic orders. In our tests against measurement, r²SCAN bound trivalent americium too weakly, by about 0.8 eV for each Am atom, and tetravalent by 0.4. So it can make americium divalent where it really isn't.", "The ground state's moments on americium are the spins alone, without the orbital moments that spin–orbit coupling brings. In trivalent americium, the usual kind, the orbital moment cancels the spin, so americium may really have no moment.", "r²SCAN puts the filled 5f levels of americium too high and the empty ones too low, which can close a gap, and then makes its magnetic order unreliable.", "The ground state's two gaps alone don't show whether spin–orbit coupling has inverted the bands.", "r²SCAN+U can choose the wrong magnetic order, or give one to a crystal that really has none."], "caution": "The crystal's structure or ground state is in some doubt; see the notes after the results.", "structure": {"cell": {"a": 5.299, "c": 4.825}, "sites": [["Ni", "1a", 0, 0, 0], ["Am", "1d", "1/3", "2/3", 0.5], ["At", "1e", "2/3", "1/3", 0], ["O", "6l", 0.3226, -0.0023, 0.7621]], "relaxed_in": "r²SCAN+U (U = 2.4 eV on Ni)", "starting_structure": "a guess, made by putting other elements into another crystal's structure, with its cell estimated from like compounds, by learned potentials and a fit to DFT's volumes"}, "values": {"mean_charges_e": {"Ni": 1.37, "Am": 2.49, "At": 2.83, "O": -1.11}, "mean_basin_volumes_Å3": {"Ni": 8.6, "Am": 15.3, "At": 13.9, "O": 13.3}}, "ground_state": {"method": "r²SCAN+U", "program": "our DFT code", "energy_above_hull_meV_per_atom": 99, "magnetic_order": "ferromagnetic"}, "notes_on_the_results": {"notes": ["The remaining notes are on the crystal's structure and ground state.", "The crystal comes out as a metal with its U, which suits insulators: a U favours moments, and an order of charges or orbitals that would open a gap can be missed."]}, "run_times": {"this_property": ["Our DFT code, r²SCAN+U single point with Bader charges (9 atoms, 1,536 k-points, spin-polarised): 2.4 min on 16 vCPUs (Intel Xeon)."]}}